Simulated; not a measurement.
{"formula": "CaYCuSe3", "space_group": "P2_1/m", "property": "refractive index and optical absorption", "method": {"name": "r²SCAN by independent particles, moved to HSE06's gap, without excitons, local fields, phonons or spin–orbit coupling", "program": "dft", "known_error": "In our tests on 54 crystals with direct gaps over 1.2 eV, it missed the refractive index measured below the gap by 3% on average, while Abbe numbers were about a quarter too high, and absorption near the edge was often only half the measured."}, "notes": ["The onsets share the error of HSE06's gap. In our tests on 80 compounds of Cu or Ag, HSE06 missed the measured gap by 0.35 eV on average, and was usually too narrow.", "The remaining notes are on the crystal's structure and ground state.", "r²SCAN puts Cu's and Ag's filled d levels too high, so such a compound's gap is typically 0.6 to 1.1 eV too narrow, and can close."], "caution": "Some of these results are doubtful; see the notes after them.", "values": {"refractive_index_at_long_wavelengths": 2.56, "electronic_permittivity": 6.53, "refractive_index_at_589_nm": 2.79, "refractive_index_at_589_nm_by_polarisation": {"at 29° from a": 2.72, "along b": 2.82, "at 41° from c": 2.83}, "birefringence_at_long_wavelengths": 0.067, "birefringence_at_589_nm": 0.11, "abbe_number": null, "onset_of_direct_absorption_at_1_per_μm_eV": 2.28, "onset_above_band_gap_eV": 0.84, "onset_of_direct_absorption_at_10_per_μm_eV": 3.27, "direct_absorption_at_589_nm_per_μm": 0.35, "efficiency_of_an_ideal_solar_cell_0.5_μm_thick_by_direct_absorption_percent": 10.7}, "structure": {"cell": {"a": 8.258, "b": 3.987, "c": 8.954, "beta": 102.49}, "sites": [["Ca", "2e", 0.1858, 0.25, 0.244], ["Y", "2e", 0.6741, 0.25, 0.1715], ["Cu", "2e", 0.0793, 0.25, 0.58], ["Se", "2e", 0.0904, 0.25, 0.8588], ["Se", "2e", 0.5759, 0.25, 0.8382], ["Se", "2e", 0.7695, 0.25, 0.4923]], "relaxed_in": "r²SCAN", "starting_structure": "a calculated one from the Open Quantum Materials Database"}, "ground_state": {"method": "r²SCAN", "program": "dft", "energy_above_hull_meV_per_atom": 6, "magnetic_order": "none"}, "notes_on_the_results": {"notes": ["Every transition is moved up by 0.61 eV, which makes the least direct gap 1.44 eV, as in HSE06. That is also its band gap.", "The transition across r²SCAN's least direct gap, at Γ, is forbidden or nearly so: its Kane energy 2|p|²/m is under 0.01 eV. The first transition at that point whose mean Kane energy is 1 eV or more lies 1.36 eV higher.", "Direct absorption that is under 1 per μm, but can still matter in a thick piece, begins at the least direct gap of 1.44 eV.", "Some polarisation reaches 1 per μm at 2.22 eV, and at 2.63 eV all of them do, a spread of 0.41 eV. The first polarisation lies nearly perpendicular to the ab plane and the last along b, 90° apart.", "Up to 8 eV, the mean ε₂, smoothed by 0.1 eV, has peaks of 6.7 at 3.6 eV, 7.1 at 4.8 eV and 8.7 at 7.2 eV.", "Light of 589 nm lies above the direct gap, so the index there is the real part of a complex one, which we haven't tested and which can change fast with the wavelength. The mean index rises by 0.1857 from 656 to 486 nm, for an Abbe number of 9.6, which doesn't count, since the crystal absorbs at or near those wavelengths.", "Sunlight (AM1.5G) offers 31.4 mA/cm² above the band gap of 1.44 eV, of which a film 500 nm thick on a mirror, with no reflection at its front, absorbs 10.4. With only the radiative loss of a perfect absorber with that gap, a film's efficiency would be 10.7%.", "The remaining notes are on the crystal's structure and ground state.", "The crystal's relaxation moved far from the starting structure.", "The crystal lies 6 meV per atom above another structure of this formula, one from OQMD in space group Pnma."]}, "run_times": {"this_property": ["HSE06 single point with band energies (12 atoms, 70 k-points, bands at 3 k-points): 37 s on 16 vCPUs (AMD EPYC).", "r²SCAN single point with independent-particle optics (12 atoms, 120 k-points, 162 bands, k·p interpolation between the k-points): 2.4 min on 4 vCPUs (AMD EPYC).", "r²SCAN single point with independent-particle optics (12 atoms, 120 k-points, 1 k-point for the optics, 39 empty bands): 46 s on 4 vCPUs (AMD EPYC).", "Together these used 23 vCPU-minutes."]}}